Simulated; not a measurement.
{"material": "amorphous Ge₄₀As₁₃S₃₁Te₁₆", "nominal_atomic_percent": {"As": 13.0, "Ge": 40.0, "S": 31.0, "Te": 16.0}, "how_its_cells_were_made": "A learned potential (a NEP) cooled 6 melts of about 100 atoms (starting temperature 1200 K) at 0.7 K/ps, under 0.3 GPa, and another, PET-MAD, annealed them. VASP, in r²SCAN+rVV10 without spin, then relaxed each glass's atoms and volume at 0 K. The melts were cooled under a load, which was chosen to bring six trial glasses near their measured densities. So fast a quench leaves more disorder than a real glass has, and the composition may really crystallise or unmix.", "cell": "Number 6 of 6. One cell's values scatter about the glass's.", "atoms_in_the_cell": {"As": 14, "Ge": 41, "S": 32, "Te": 16}, "structure": {"method": "A learned potential's quench, last relaxed in r²SCAN+rVV10 by our DFT code.", "cubic_cell_side_angstrom": 14.095, "positions_angstrom": {"As": [[8.91, 13.66, 2.88], [13.31, 6.99, 1.0], [0.56, 1.63, 1.72], [10.2, 2.83, 3.44], [1.53, 7.23, 1.96], [3.07, 10.38, 11.32], [9.27, 4.08, 5.34], [3.99, 3.23, 6.28], [13.8, 9.05, 4.38], [3.08, 12.8, 11.32], [8.16, 1.92, 2.46], [8.83, 13.82, 13.74], [0.22, 3.67, 0.42], [13.24, 4.87, 2.27]], "Ge": [[10.5, 9.75, 2.39], [1.71, 10.54, 13.36], [8.58, 7.13, 3.71], [1.59, 10.61, 7.64], [6.95, 4.18, 4.51], [4.06, 12.63, 9.07], [5.23, 2.3, 4.2], [8.87, 1.9, 6.37], [9.19, 9.49, 9.91], [0.25, 13.67, 8.23], [12.62, 11.71, 13.93], [7.19, 8.68, 11.25], [10.02, 0.07, 5.11], [6.74, 13.94, 10.7], [12.31, 0.57, 1.26], [3.42, 12.75, 5.57], [2.18, 4.93, 1.18], [2.25, 8.28, 14.01], [10.97, 4.27, 1.62], [5.03, 8.15, 5.67], [5.18, 13.32, 12.55], [6.13, 10.06, 2.74], [1.84, 12.39, 0.88], [2.3, 4.17, 4.85], [13.31, 2.74, 9.4], [12.12, 8.01, 2.93], [8.96, 5.41, 12.83], [13.7, 3.84, 6.72], [12.57, 12.79, 6.52], [3.84, 6.24, 12.44], [6.75, 13.11, 3.97], [5.26, 9.86, 12.37], [12.12, 10.39, 5.63], [10.39, 5.51, 10.81], [8.63, 2.44, 8.85], [9.08, 13.87, 11.38], [9.11, 10.06, 7.3], [1.69, 0.58, 13.84], [8.93, 2.01, 0.11], [0.16, 7.25, 6.03], [4.55, 13.5, 2.62]], "S": [[12.06, 2.55, 7.54], [3.94, 4.58, 13.88], [6.3, 12.33, 9.18], [10.76, 6.56, 4.02], [1.78, 7.04, 12.15], [11.24, 9.16, 7.25], [10.42, 11.01, 4.24], [2.88, 0.22, 3.88], [7.51, 7.18, 12.9], [11.12, 2.68, 0.01], [7.31, 5.57, 2.77], [0.41, 2.95, 4.87], [3.63, 11.52, 1.98], [10.05, 1.59, 10.38], [13.72, 10.29, 12.59], [12.26, 0.15, 4.82], [3.31, 3.98, 2.88], [3.8, 10.68, 8.0], [0.53, 11.69, 9.29], [1.3, 11.63, 5.68], [8.43, 8.78, 2.23], [2.05, 6.38, 5.16], [4.98, 8.2, 3.41], [1.05, 3.67, 8.42], [10.1, 6.05, 0.57], [7.7, 3.59, 13.14], [4.57, 8.04, 13.83], [12.74, 13.77, 13.16], [6.69, 11.05, 4.81], [12.67, 5.79, 6.58], [6.21, 11.56, 13.47], [13.76, 0.7, 10.13]], "Te": [[13.69, 11.93, 2.21], [5.18, 5.41, 10.43], [11.19, 7.97, 10.77], [6.49, 0.65, 6.07], [6.15, 2.1, 9.59], [7.77, 7.72, 6.13], [4.51, 0.95, 0.42], [5.48, 7.88, 9.36], [10.26, 10.68, 14.09], [10.04, 12.86, 7.44], [10.49, 11.68, 10.8], [5.59, 5.38, 6.46], [8.97, 5.04, 8.72], [12.72, 4.42, 11.29], [0.94, 8.21, 8.3], [2.81, 0.47, 7.66]]}}, "density": {"method": "The volume that VASP's r²SCAN+rVV10 gave after the learned potential's quench.", "known_error": "It was about 4% under the measured density in 32 chalcogenide glasses and films.", "g_per_cm3": 4.21}, "thermal_conductivity": {"method": "Calculated by the harmonic theory of Allen and Feldman, in r²SCAN+rVV10 without spin, by our plane-wave PAW DFT code. That relaxed the cell's atoms again at its volume, to 0.003 eV/Å, and found its force constants by perturbation theory, at 300 eV and Γ. They were interpolated to 4×4×4 wavevectors. The long-ranged forces of the Born charges are left out in this cell, where the filled and empty levels at that k-point, which may be a defect's, lie within 0.5 eV, and the levels there are smeared by 0.05 eV. A mode's diffusivity sums its couplings to the others by the heat flux, and we gave that sum's delta function a Gaussian's standard deviation of 0.47 meV, which is four spacings of the lower half of the modes. The modes have Bose–Einstein statistics, and the structure is frozen at every temperature. Anharmonicity, the long free paths of sound waves, any electrons' heat and a film's interfaces are left out.", "known_error": "It usually reads low, and it failed its check on changes. For about 35 chalcogenide glasses and films at room temperature, it gave a median of about 0.75 of the measured value, and 0.6 to 1.15 for eight in ten. Most bulk selenides read about 0.7, as did Ge₂Sb₂Te₅, the best-measured film, while one laboratory's films and two Te-rich glasses mostly read high. It followed the changes among bulk Ge–Ga–Se glasses, but among like tellurides it did worse than assuming none. Other temperatures are unchecked, and many such glasses soften or crystallise below 600 K.", "at_300_k_w_per_m_k": 0.183, "along_x_y_and_z_at_300_k_w_per_m_k": [0.173, 0.213, 0.161], "by_temperature_w_per_m_k": {"100 K": 0.161, "150 K": 0.173, "200 K": 0.178, "250 K": 0.181, "300 K": 0.183, "400 K": 0.184, "500 K": 0.185, "600 K": 0.186}}, "run_times": ["r²SCAN+rVV10 relaxation, perturbation theory and Allen–Feldman sums in our DFT code (103 atoms): 654 s on 16 vCPUs (AMD EPYC)."]}